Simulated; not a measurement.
{"formula": "Hg4TeSeS2", "space_group": "I-42m", "property": "core-level binding energy in X-ray photoemission", "of": {"line": "Se 3d5/2"}, "method": {"name": "HSE06 without the valence electrons' spin–orbit coupling, with a core electron taken out of one atom in a supercell of 64 atoms, and the valence electrons relaxed (ΔSCF)", "program": "The DFT code for the core holes in HSE06, with its own PAW data, and the DFT code for the rest", "known_error": "In our tests without moments, this calculation in HSE06 put 15 measured lines of elements past Ti too low by 0.4 to 2.8 eV, so only differences between one element's crystals should be set against measurements. None of those tests took the electron out of a crystal that is treated as having no gap, as is done here."}, "notes": ["The energies are the calculation's own, with no measured line to set their scale. In the supercell, the DFT code's search for a lower state of the electrons was off. Satellites, vibrations and surfaces are left out."], "caution": "The crystal's structure or ground state is in some doubt; see the notes after the results.", "structure": {"cell": {"a": 6.117, "c": 12.222}, "sites": [["Hg", "8i", 0.2406, 0.2406, 0.3649], ["Te", "2a", 0, 0, 0], ["Se", "2b", 0, 0, 0.5], ["S", "4d", 0, 0.5, 0.25]], "relaxed_in": "r²SCAN+rVV10", "starting_structure": "a calculated one from the Alexandria database"}, "values": {"binding_energy_from_the_fermi_level_eV": 52.57, "counted_from": "the Fermi level"}, "ground_state": {"method": "r²SCAN+rVV10", "program": "dft", "energy_above_hull_meV_per_atom": 45, "magnetic_order": "none"}, "notes_on_the_results": {"notes": ["The same calculation in plain r²SCAN gives 53.78 eV. Part of that difference is the core's own, and alike in all of the element's crystals.", "In rigid bands the hole's electron would lie 1.02 eV above the Fermi level on average, so it was taken out of the supercell. The charged supercell's potential is aligned by the far atoms, with no other correction for its images. The crystal may not screen that charge fully, which would leave the energy a little too low. We haven't tested the supercell's size in HSE06.", "The remaining notes are on the crystal's structure and ground state.", "The ground state's bands, in r²SCAN+rVV10, touch or overlap only slightly, and that functional can close a real gap."]}, "run_times": {"this_property": ["HSE06 single point (8 atoms, 128 k-points): 39 s on 16 vCPUs (AMD EPYC).", "r²SCAN+rVV10 single point (8 atoms, 128 k-points): 11 s on 4 vCPUs (Intel Xeon).", "r²SCAN single point (8 atoms, 128 k-points): 12 s on 4 vCPUs (Intel Xeon).", "HSE06 ΔSCF core-level binding energy from a ground state and a spin-polarised core-hole run (64 atoms, 16 k-points): 34 min on 16 vCPUs (Intel Xeon).", "r²SCAN ΔSCF core-level binding energy from a ground state and a spin-polarised core-hole run (64 atoms, 16 k-points): 10 min on 16 vCPUs (Intel Xeon).", "Together these used 12 vCPU-hours."]}}